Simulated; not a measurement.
{"formula": "CsK3Br4", "space_group": "Cmmm", "property": "Bader charges", "method": {"name": "r²SCAN+rVV10, with Bader's analysis of the density", "program": "our DFT code", "known_error": "In our tests on over 100 crystals, our DFT code's and VASP's mean charges of an element differed by 0.01 e in the median, and by about 0.3 e at most, in perchlorates, where our DFT code's match a calculation with all the electrons."}, "notes": ["A Bader charge is not an oxidation state: in a salt it's usually smaller, and in an alloy it also counts how the atoms share the space.", "Our own script averages the atoms' charges, and gives any maximum of the density on a bond between two like atoms of a non-metal or metalloid to those atoms.", "The remaining notes are on the crystal's structure and ground state.", "The gap of a halide in r²SCAN+rVV10 is typically 25 to 35% too narrow, by our tests."], "structure": {"cell": {"a": 9.562, "b": 13.461, "c": 4.733}, "sites": [["Cs", "2a", 0, 0, 0], ["K", "2b", 0.5, 0, 0], ["K", "4f", 0.25, 0.25, 0.5], ["Br", "4h", 0.2697, 0, 0.5], ["Br", "4i", 0, 0.2594, 0]], "relaxed_in": "r²SCAN+rVV10", "starting_structure": "a calculated one from the Alexandria database"}, "values": {"mean_charges_e": {"Cs": 0.82, "K": 0.85, "Br": -0.84}, "mean_basin_volumes_Å3": {"Cs": 38.7, "K": 22.8, "Br": 48.6}}, "ground_state": {"method": "r²SCAN+rVV10", "program": "our DFT code", "energy_above_hull_meV_per_atom": 27, "magnetic_order": "none"}, "run_times": {"this_property": ["Our DFT code, r²SCAN+rVV10 single point with Bader charges (8 atoms, 120 k-points): 27 s on 4 vCPUs (Intel Xeon)."]}}